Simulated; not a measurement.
{"fragment": "CH2C(CH2)O", "formula": "C3H4O", "face": "Pt(111)", "about": "Part of a network of reactions for the thermal atomic layer deposition of Pt on itself. The slab was cut from the crystal at rev-vdW-DF2's lattice (a = 3.954 Å), and is 6.8 Å thick, with its lowest 50% of atoms held. In rev-vdW-DF2's tests of this slab with Cl, CO and an adatom, a finer k-mesh than the energies' moved an energy of adsorption by up to 0.02 eV (1.5%), a wider cell (where the site was the same) by 0.03 eV (1.7%), and more held layers by 0.04 eV (2.7%), where the percentages are of those energies' mean size.", "method": "Plane-wave PAW DFT. rev-vdW-DF2 made the structures and vibrations, from starts that learned potentials proposed, and r²SCAN+rVV10, optB88-vdW and RPBE are single points on those structures. optB88-vdW is close kin to rev-vdW-DF2, so their agreement shows little, and RPBE has no dispersion, so it binds large fragments too weakly. A star marks what is adsorbed. Each fragment is alone in its cell on a clean face, where a film that grows is crowded and rough. Energies are electronic, with no zero-point energy unless they say so. The slab is Pt76, with its lowest 38 atoms held, in a cell of 1.29 nm² by 22.5 Å, with a dipole correction. Its k-mesh is 2×2 shifted for structures and 3×3 shifted for energies, which are extrapolated from a Gaussian smearing of 0.2 eV. Each energy had a search for lower electronic states. rev-vdW-DF2's also tested for a magnet, and the other methods have spin only where it found one. Free molecules and solids were relaxed in rev-vdW-DF2 too, in cells and meshes of their own, and each method has one cutoff for them and the slab. Atoms count as bonded within 1.22 times the sum of their covalent radii plus 0.1 Å, and hollows of different stacking aren't told apart. Wavenumbers are with the slab held still, so by the reduced mass the stretch of a bond to one of its atoms is too low, by up to about half where that atom is much the lighter.", "search": "The learned potential PET-MAD relaxed 112 starts, which were made by docking it at random sites. It then tried 64 changes to the lowest. Another learned potential relaxed 144 more starts. DFT relaxed 2 of the proposed structures.", "known_errors": ["Against 9 binding energies of H, O and small molecules on Ru, Rh and Ir, derived from measurements, the mean absolute error was 0.33 eV (29% of the mean size) in rev-vdW-DF2, 0.49 (43%) in r²SCAN+rVV10, 0.33 (29%) in optB88-vdW and 0.29 (25%) in RPBE. In rev-vdW-DF2, all of them were too strong. RPBE's error is mostly that of NH₃ and two alkanes, which it binds too weakly or not at all. In rev-vdW-DF2, 7 differences between them of over 0.2 eV (0.61 on average) were 25% off, and 100% had the right sign. So rev-vdW-DF2 missed our pass mark (0.2 eV and 25%, with differences under 50% off and 85% right in sign). Trends between faces are barely tested. No measured case had a halogen, a precursor or a large ligand, or was on Mo or a compound.", "A random 75 early fragments were searched again, about three times as hard and from another seed. In rev-vdW-DF2 that found a state over 0.1 eV lower (3% of a mean formation energy) in 6 of them, by at most 0.8 eV. The larger ones among them had had about 50 to 65 starts on PET-MAD, where later ones have 112."], "first_starts_that_became_something_else_on_PET-MAD": {"cyclo[C(O)CH2CH2]*": 1}, "formation_energy_eV": {"reaction": "3 CH4(g) + H2O(g) → CH2C(CH2)O* + 5 H2(g)", "rev-vdW-DF2": 2.65, "r²SCAN+rVV10": 2.7, "optB88-vdW": 2.61, "RPBE": 4.18, "range": "1.57 eV, 52% of their mean size (0.09 eV without RPBE)", "signs": "agree"}, "in_rev-vdW-DF2": {"bonded": "C to 1 Pt (×2); O to 1 Pt", "bonds_to_the_slab_Å": {"C1–Pt(s)": [2.11], "C5–Pt(s)": [2.11], "O8–Pt(s)": [2.12]}, "own_bonds_Å": {"C1–H2": 1.1, "C1–H3": 1.09, "C1–C4": 1.46, "C4–C5": 1.47, "C5–H6": 1.09, "C5–H7": 1.1, "C4–O8": 1.3}, "bader_charge_e": -0.21, "bader_charges_e": {"C1": -0.07, "H2": 0.05, "H3": 0.07, "C4": 0.73, "C5": -0.07, "H6": 0.07, "H7": 0.05, "O8": -1.03}, "work_function_eV": {"clean": 5.95, "with_it": 5.47}, "d_band_centre_of_the_bonded_atoms_when_clean_eV": -2.18, "largest_move_of_a_slab_atom_Å": 0.14, "wavenumbers_cm-1": "76 125 127 288 393 429 439 485 653 772 787 850 963 993 1004 1039 1229 1334 1410 1420 2992 2996 3074 3077", "poses_and_their_eV_above_it_on_the_structures_mesh": [["C to 1 Pt (×2); O to 1 Pt", 0.0], ["C to 1 Pt (×2); O to 1 Pt", 0.03]], "structure_Å": "C1 0.00 0.00 2.21; H2 -1.00 -0.15 2.64; H3 0.50 0.90 2.57; C4 0.87 -1.18 2.20; C5 0.30 -2.53 2.21; H6 0.99 -3.29 2.57; H7 -0.71 -2.62 2.63; O8 2.15 -1.03 2.13; Pt(s) -0.19 0.15 0.12; Pt(s) 0.15 -2.73 0.11; Pt(s) 2.50 -1.00 0.04"}, "run_times": ["a search for a fragment's poses with the learned potential PET-MAD (84 atoms): 524 s on 16 vCPUs (AMD EPYC).", "relaxations with a learned potential, and not DFT (84 atoms): 17 s on one shared H100.", "rev-vdW-DF2 relaxation of a slab, 3 runs (76 to 84 atoms): 85 to 263 s each on 16 vCPUs (AMD EPYC, Intel Xeon).", "rev-vdW-DF2 single point on a slab, with a search for lower electronic states, 3 runs (76 to 84 atoms): 46 to 650 s each on 16 vCPUs (AMD EPYC, Intel Xeon).", "r²SCAN+rVV10 single point on a slab, with a search for lower electronic states, 2 runs (76 to 84 atoms): 206 to 208 s each on 16 vCPUs (AMD EPYC).", "optB88-vdW single point on a slab, with a search for lower electronic states, 2 runs (76 to 84 atoms): 71 to 387 s each on 16 vCPUs (AMD EPYC, Intel Xeon).", "RPBE single point on a slab, with a search for lower electronic states, 2 runs (76 to 84 atoms): 60 to 78 s each on 16 vCPUs (AMD EPYC).", "rev-vdW-DF2 force constants of an adsorbate by finite differences in the DFT code, 2 runs (84 atoms): 651 to 701 s each on 16 vCPUs (AMD EPYC)."]}